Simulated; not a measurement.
{"formula": "Au5In4Ge", "space_group": "P1", "property": "plasma frequency and Fermi velocity", "method": {"name": "r²SCAN", "program": "The DFT code and BoltzTraP2 26.3.1", "known_error": "In our tests on 28 metals, its plasma frequencies missed the measured ones by 13% in the median and were mostly too high, most of all in the magnets Fe and FeSn, at 1.7 and 2.6 times the measured."}, "notes": ["BoltzTraP2 interpolated the bands from 4082 irreducible k-points. The sums over the Fermi surface are at 300 K, without spin–orbit coupling. The plasma frequency is Drude's, unscreened. All electrons are taken to have one mean free path λ, which isn't calculated. Correlations that make electrons heavier are left out."], "caution": "The crystal's structure or ground state is in some doubt; see the notes after the results.", "values": {"plasma_frequency_eV": 5.16, "rms_fermi_velocity_1e5_m_per_s": 8.11, "resistivity_times_mean_free_path_1e-16_ohm_m2": 15.9, "lowest_plasma_frequency_eV": 4.53, "highest_plasma_frequency_eV": 5.8, "resistivity_times_mean_free_path_along_best_axis_1e-16_ohm_m2": 13.2, "resistivity_times_mean_free_path_along_worst_axis_1e-16_ohm_m2": 19.5}, "structure": {"cell": {"a": 5.503, "b": 6.916, "c": 6.639, "alpha": 87.9, "beta": 109.36, "gamma": 115.55}, "sites": [["Au", "1a", 0, 0, 0], ["Au", "1a", 0.1982, 0.6949, 0.532], ["Au", "1a", 0.3343, 0.5141, 0.1988], ["Au", "1a", 0.729, 0.3134, 0.8903], ["Au", "1a", 0.8893, 1.1799, 0.3337], ["In", "1a", 0.2143, 0.3531, 0.7684], ["In", "1a", 0.4077, 0.8774, 0.961], ["In", "1a", 0.4374, 0.1612, 0.4447], ["In", "1a", 0.7735, 0.8108, 0.5661], ["Ge", "1a", 0.8337, 0.631, 0.1514]], "relaxed_in": "r²SCAN", "starting_structure": "a calculated one from the Alexandria database"}, "ground_state": {"method": "r²SCAN", "program": "dft", "energy_above_hull_meV_per_atom": 62, "magnetic_order": "none"}, "notes_on_the_results": {"notes": ["The plasma frequency is 5.80 eV at 19° from the normal to the ab plane, 5.06 at 13° from [1−10] and 4.53 at 18° from [110], with a root mean square of 5.16. On their own k-mesh, these sums have 0.33 states per eV and atom at the Fermi level.", "The resistivity times λ is 13.2 × 10⁻¹⁶ Ω m² at 17° from the normal to the ab plane, 16.2 at 12° from [1−10] and 19.5 at 17° from [110], with a harmonic mean of 15.9.", "The remaining notes are on the crystal's structure and ground state.", "The crystal's relaxation moved far from the starting structure."]}, "run_times": {"this_property": ["r²SCAN single point with band energies, 11 runs (10 atoms, 210 k-points): from 23 s (bands at 190 k-points) to 48 s (bands at 1,020 k-points) on 16 vCPUs (AMD EPYC), summing to 7.0 min.", "BoltzTraP2, band interpolation and Boltzmann transport, 3 runs (10 atoms, 7 bands): from 9 s (190 irreducible k-points) to 17 s (1,429 irreducible k-points) on 4 vCPUs (AMD EPYC), summing to 36 s.", "BoltzTraP2, band interpolation and Boltzmann transport (10 atoms, 7 bands, 4,082 irreducible k-points): 50 s on 32 vCPUs (AMD EPYC).", "Together these used 2.3 vCPU-hours."]}}